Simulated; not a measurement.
{"formula": "Fe2RhPd2Pt", "space_group": "Pmc2_1", "property": "magnetic ground state among collinear orders", "method": {"name": "r²SCAN", "program": "dft", "known_error": "On metals of V to Ni other than oxides and halides in our tests, it told rightly whether a magnet has a net moment or is an antiferromagnet in 82 of 96, made strong magnets' net moments 14% too large on average, and gave moments to 13 of 22 that have no magnetic order. Its competing phases and elements may have used any of our builds. Put on one zero, their energies agreed within 0.13 meV per atom in nine of ten, but about one magnetic run in fifty ended in another state."}, "notes": ["The moments are spins alone, and a site's is that within a sphere whose radius is about 0.4 of its atom's shortest bond.", "A label such as Fe1 counts that element's sites, in the structure's order.", "The values with spin–orbit coupling rest on a further run, with no atom moved and the spins started along c. All the others leave it out.", "Moments that are too large can reverse the polarisation's sign, as they do in iron.", "r²SCAN puts the magnetic metals Cr, Fe and Co too low in energy beside many of their compounds, so one that has been made can seem unstable, most of all where that element is among its competing phases.", "In our tests r²SCAN made most magnetic metals' net moments too large, a few by over half. A weak moment can be several times too large, and even a large one may not be real.", "The magnetic orders were compared without spin–orbit coupling, which is strong on Rh, and can change which is lowest."], "caution": "Some of these results are doubtful; see the notes after them.", "structure": {"cell": {"a": 4.039, "b": 7.897, "c": 5.334}, "sites": [["Fe", "2a", 0, 0.1575, 0], ["Fe", "2b", 0.5, 0.3533, 0.3211], ["Rh", "2a", 0, 0.4704, 0.0959], ["Pd", "2a", 0, 0.1787, 0.5062], ["Pd", "2b", 0.5, 0.0247, 0.2279], ["Pt", "2b", 0.5, 0.3217, 0.8131]], "relaxed_in": "r²SCAN", "starting_structure": "a calculated one from the Alexandria database"}, "values": {"magnetic_order": "ferromagnetic", "kind_of_order_is_decided_in_this_method": true, "net_moment_μB_per_formula_unit": 8.78, "magnetisation_T": 1.2, "site_moments_μB": {"Fe1": 3.45, "Fe2": 3.43, "Rh": 0.96, "Pd1": 0.35, "Pd2": 0.34, "Pt": 0.46}, "spin_polarisation_at_fermi_level_percent": -50, "with_spin_orbit": {"sizes_of_spin_moments_μB": {"Fe": 3.44, "Rh": 0.95, "Pd": 0.35, "Pt": 0.45}, "net_spin_moment_μB_per_formula_unit": 8.77}, "without_it_on_the_same_k_points": {"sizes_of_spin_moments_μB": {"Fe": 3.45, "Rh": 0.96, "Pd": 0.35, "Pt": 0.46}, "net_spin_moment_μB_per_formula_unit": 8.82}, "list_of_orders": [{"order": "parallel spins", "energy_meV_per_magnetic_atom": 0}, {"order": "spins opposed in none of the Fe1–Fe2 pairs at 3.07 Å, none of the Fe2–Fe2 pairs at 3.53 Å and all of the Fe1–Fe1 pairs at 3.65 Å", "energy_meV_per_magnetic_atom": 24}, {"order": "spins opposed in none of the Fe1–Fe2 pairs at 3.07 Å, all of the Fe2–Fe2 pairs at 3.53 Å and none of the Fe1–Fe1 pairs at 3.65 Å", "energy_meV_per_magnetic_atom": 62}, {"order": "spins opposed in all of the Fe1–Fe2 pairs at 3.07 Å, all of the Fe2–Fe2 pairs at 3.53 Å and none of the Fe1–Fe1 pairs at 3.65 Å", "energy_meV_per_magnetic_atom": 136}]}, "ground_state": {"method": "r²SCAN", "program": "dft", "energy_above_hull_meV_per_atom": 15}, "notes_on_the_results": {"notes": ["By their coarse meshes of k-points, the list's energies can be several meV off.", "The polarisation is averaged over about 0.1 eV, and is negative since it favours the minority spin.", "This is the lowest state found from 20 collinear starts. The list's distances and energies, per Fe, are from rougher runs with fewer k-points, on the structure relaxed from parallel spins. With the two compared states relaxed and with the full k-points, the best other state lies 21 meV per Fe higher. The list leaves out further states, from +85 up."]}}